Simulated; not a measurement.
{"formula": "MgAg4As2", "space_group": "R-3m", "property": "band gap", "method": {"name": "HSE06, without phonons or spin–orbit coupling", "program": "dft", "known_error": "In our tests HSE06 closed several narrow gaps, of up to 0.3 eV, and an optical one of 0.75 eV. A zero can also be false where the real crystal has a lower symmetry."}, "caution": "The crystal's structure or ground state is in some doubt; see the notes after the results.", "structure": {"cell": {"a": 4.581, "c": 21.345}, "sites": [["Mg", "3a", 0, 0, 0], ["Ag", "6c", 0, 0, 0.1433], ["Ag", "6c", 0, 0, 0.4252], ["As", "6c", 0, 0, 0.2702]], "relaxed_in": "r²SCAN", "starting_structure": "a guess, made by putting other elements into a known structure and scaling its cell"}, "values": {"band_gap_eV": 0.0}, "ground_state": {"method": "r²SCAN", "program": "dft", "energy_above_hull_meV_per_atom": 137, "band_gap_eV": 0.0, "magnetic_order": "none"}, "notes_on_the_results": {"notes": ["The valence and conduction bands overlap, by at least 0.11 eV.", "The remaining notes are on the crystal's structure and ground state.", "The crystal's relaxation moved far from the starting structure.", "The ground state's bands, in r²SCAN, touch or overlap only slightly, and that functional can close a real gap."]}, "run_times": {"this_property": ["HSE06 single point with band energies (7 atoms, 108 k-points, bands at 6 k-points): 26 s on 16 vCPUs (AMD EPYC)."]}}